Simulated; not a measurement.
{"formula": "CuSeS", "space_group": "Pmn2_1", "property": "band gap", "method": {"name": "HSE06, without phonons or spin–orbit coupling", "program": "dft", "known_error": "In our tests HSE06 closed several narrow gaps, of up to 0.3 eV, and an optical one of 0.75 eV. A zero can also be false where the real crystal has a lower symmetry."}, "notes": ["The calculation keeps the crystal's symmetry, so it could miss a gap that needs orbitals or charges to order, or atoms to pair."], "structure": {"cell": {"a": 3.662, "b": 6.047, "c": 4.862}, "sites": [["Cu", "2a", 0, 0.2276, 0], ["Se", "2a", 0, 0.6411, 0.1686], ["S", "2a", 0, 0.8604, 0.8099]], "relaxed_in": "r²SCAN", "starting_structure": "a calculated one from the Open Quantum Materials Database"}, "values": {"band_gap_eV": 0.0}, "measured": ["Measured on CuSSe (phase not stated): band gap 0 eV (a metal, no gap)."], "ground_state": {"method": "r²SCAN", "program": "dft", "energy_above_hull_meV_per_atom": 49, "band_gap_eV": 0.0, "magnetic_order": "none"}, "run_times": {"this_property": ["HSE06 single point with band energies (6 atoms, 180 k-points, bands at 10 k-points): 28 s on 16 vCPUs (AMD EPYC).", "HSE06 single point (6 atoms, 180 k-points): 21 s on 16 vCPUs (AMD EPYC).", "Together these used 13 vCPU-minutes."]}}